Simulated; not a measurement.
{"formula": "K2IrBr4Cl2", "space_group": "C2/m", "property": "Mössbauer parameters", "of": {"nucleus": "193Ir"}, "method": {"name": "r²SCAN+rVV10", "program": "our DFT code", "known_error": "In our tests its isomer shifts missed 7 measured ones by 0.12 mm/s on average, of a range of 2.5, but none was in an alloy."}, "notes": ["The parameters are for atoms at rest. They are calculated with harder PAW data than usual. Velocities are for the γ ray of 73 keV. The splitting has the sign of eQVzz, for the ground level's tabulated quadrupole moment Q of +751 mb (Stone, IAEA, INDC(NDS)-0833, 2021).", "The hyperfine field rests on the calculated magnetic order, leaves out its orbital and dipolar parts, which can be as large, and isn't given as a value. It has hardly been tested at this nucleus, and may be several times off.", "The isomer shift is against Ir metal, from the density at the nucleus by a straight line that is fitted to the measured shifts of 7 sites. So few sites make the known error itself unsure, and five of them are complex ions, which we calculated in salts of our own choice. We have compared this nucleus's splitting with measurement in only one oxide, where they agreed.", "Spin–orbit coupling is left out, which can move the gradients at and beside Ir. In our tests it moved some heavy elements' by next to nothing, and Bi's in Bi₂Se₃ by over half.", "The gradients are those of the magnetic state, whose order, uneven filling of the orbitals or slight distortion can give a site a gradient or an asymmetry that the structure's symmetry forbids.", "In our repeats, our DFT code's and VASP's largest splittings of this nucleus differed by over a quarter in 8 of 34 crystals.", "The gradient at Ir depends on how its open d shell is filled, which spin–orbit coupling, left out here, can change. In our tests on four salts of Fe with nearly degenerate d orbitals, the splittings were mostly 1.6 to 3 times too large.", "The remaining notes are on the crystal's structure and ground state.", "The ground state's two gaps alone don't show whether spin–orbit coupling has inverted the bands.", "Without a U, the gap in r²SCAN+rVV10 of a compound with moments on an open d shell can be several times too narrow.", "The magnetic orders were compared without spin–orbit coupling, which is strong on Ir, and can change which is lowest.", "r²SCAN+rVV10 can choose the wrong magnetic order, or give one to a crystal that really has none."], "caution": "The crystal's structure or ground state is in some doubt; see the notes after the results.", "structure": {"cell": {"a": 9.432, "b": 10.878, "c": 6.792, "beta": 134.12}, "sites": [["K", "4h", 0, 0.2341, 0.5], ["Ir", "2a", 0, 0, 0], ["Br", "4g", 0, 0.2304, 0], ["Br", "4i", 0.2996, 0, 0.4958], ["Cl", "4i", 0.194, 0, 0.9056]], "relaxed_in": "r²SCAN+rVV10", "starting_structure": "a calculated one, made by putting other elements into a structure from the Materials Project or the Crystallography Open Database and relaxing it with the learned potential PET-OMat"}, "values": {"sites": {"Ir": {"isomer_shift_mm_per_s": -1.13, "contact_hyperfine_field_T": null}}}, "ground_state": {"method": "r²SCAN+rVV10", "program": "our DFT code", "energy_above_hull_meV_per_atom": 2, "magnetic_order": "antiferromagnetic", "kind_of_order_is_decided_in_this_method": false}, "notes_on_the_results": {"notes": ["At Ir the calculation gives a contact hyperfine field of size 25.8 T.", "By Löwdin's projections, Ir's d orbitals hold 7.51 electrons, and dxy + dx²−y² − (dxz + dyz)/2 − dz² is −0.54, with z along the axis of Vzz. These counts move charge from anions to cations, so they compare only between sites with like neighbours, and to about 0.03 electron. A positive imbalance makes Vzz more positive, but uneven p orbitals, which aren't counted, often outweigh it.", "The remaining notes are on the crystal's structure and ground state.", "The magnetic order is undecided, since the lowest states are too close to rank with confidence.", "Against the structure on which the magnetic orders were first compared, the lowest one's relaxation strains the crystal by up to 6.2% and shifts atoms by up to 0.35 Å."]}, "run_times": {"this_property": ["Our DFT code, r²SCAN+rVV10 single point with electric field gradients (18 atoms, 432 k-points, spin-polarised, 800 eV cutoff): 18 min on 32 vCPUs (Intel Xeon).", "Our DFT code, r²SCAN+rVV10 single point with electric field gradients (18 atoms, 224 k-points, spin-polarised, 800 eV cutoff): 23 min on 16 vCPUs (Intel Xeon).", "Our DFT code, r²SCAN+rVV10 single point (18 atoms, 256 k-points, spin-polarised): 2.9 min on 16 vCPUs (Intel Xeon).", "Together these used 16 vCPU-hours."]}}